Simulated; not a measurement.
{"property": "adsorption energy", "adsorbate": "TiF4", "adsorbate_name": "titanium tetrafluoride", "adsorbate_formula": "F4Ti", "surface": "a free monolayer of MoS₂", "series": ["Adsorption of compounds of Ti on a free monolayer of MoS₂, changing the ligands", "Adsorption of the compounds MF4 on a free monolayer of MoS₂, changing the central atom M"], "definition": "The energy of the slab with one adsorbate, less those of the relaxed clean slab and the free adsorbate, so that a negative one means binding. It has no zero-point, thermal or spin–orbit term.", "method": "Plane-wave PAW DFT, with a dipole correction and Gaussian smearing of 0.01 eV, extrapolated to none. r²SCAN+rVV10 relaxed the slabs at a cutoff of 570 eV with a shifted 2×2 mesh. rev-vdW-DF2, RPBE-D3, HSE06-D3 and ωB97M-V are self-consistent single points on those structures, at 510 eV (570 for ωB97M-V). D3 is the dftd3 library's, with zero damping for RPBE and Becke–Johnson damping for HSE06. The free adsorbate is in a box, at Γ. The DFT code's cutoffs are the middle of a smooth edge, and its single points have its search for lower electronic states. The slab's runs have no spin, and that with the adsorbate was tested for a magnetic state.", "slab": "The sheet has the bulk crystal's lattice, and one atom is held so that it can't drift. Its cell has 32 S and 16 Mo, and one adsorbate on one side, which is 0.72 per nm².", "search": "The learned potential PET-MAD with D3 and another learned potential proposed poses from 208 starts and 48 further moves. DFT took a few steps in 10 trials, and went on to relax 4. The search was for the whole molecule, and didn't look for its reactions, whose products may lie much lower. Starts were put in contact, so a barrier may lie between the gas and a structure here.", "known_errors": "Against 9 measured energies of hydrocarbons, N₂ and CO on graphite or graphene, r²SCAN+rVV10 passed our check. It missed them by 0.01 eV on average (3% of their mean), and changes between like cases by 0.02 eV (7%). The other methods' errors in the energies were 6% in rev-vdW-DF2 and 6% in RPBE-D3. None of those adsorbates had F or Ti, so this case counts as unchecked. In 76 adsorptions of molecules on silicon and, less often, its oxide and nitride, mostly weak ones, the mean differences from our values corrected to CCSD(T) were 8% (0.05 eV) for r²SCAN+rVV10, 10% for rev-vdW-DF2, 12% for ωB97M-V, 15% for RPBE-D3 and 17% for HSE06-D3. In 70 random cases, two searches that were at least as thorough as this one differed by over 0.05 eV in five (by up to 1.2 eV, or about 50%), and in a sixth only one of them found a minimum with the molecule whole. So a lower structure is missed in a few per cent or more. In 25 cases, 1.3 to 2 times the area moved the energy by 0.02 eV on average (1%), and 0.19 at most. In 27 cases on nine crystalline faces, a slab half as thick again moved it by 0.01 eV on average (1%) and 0.08 at most, but on rutile TiO₂(110) the thickness moved it by up to 0.3 eV (12%).", "adsorption_energy_eV": {"r²SCAN+rVV10": -0.34, "rev-vdW-DF2": -0.25, "RPBE-D3": -0.28, "HSE06-D3": -0.47, "ωB97M-V": -0.35}, "agreement": "The 5 functionals agree on the sign. They span 0.22 eV, or 65% of r²SCAN+rVV10's value.", "in_r²SCAN+rVV10": {"geometry": {"about": "A bond here is a distance within 0.4 Å of the sum of two covalent radii, or 0.3 Å with H, and a partial one within about 0.7 Å.", "binding": "Its Ti is near enough to the surface's S for a long or partial bond.", "bonds_to_the_surface": {"adsorbate Ti (which had bonds to 4 F) to surface S (which had bonds to 3 Mo)": {"ang": [3.21], "bond_index_ICOBI": [0.09]}}, "height_of_its_lowest_F_over_the_outermost_S_ang": 2.73, "its_most_changed_bonds_free_and_adsorbed_ang": {"Ti–F": [[1.748, 1.755], [1.748, 1.755], [1.748, 1.755], [1.748, 1.746]]}, "largest_move_in_the_slab_but_for_H_ang": {"S": 0.01}, "shortest_distance_to_its_periodic_images_ang": 9.77}, "parts_of_the_energy_eV": {"straining_the_slab": 0.0, "straining_the_adsorbate": 0.04, "joining_the_two_in_those_shapes": -0.38}, "rVV10's_term_within_the_whole_eV": -0.22, "bader_charges_e": {"net_on_the_adsorbate's_atoms": -0.05, "at_its_closest_bonds_before_and_after": {"adsorbate Ti (which had bonds to 4 F)": [2.42, 2.42], "surface S (which had bonds to 3 Mo)": [-0.66, -0.71]}}, "dipole_of_the_free_adsorbate_debye": 0.0, "shift_of_the_vacuum_level_on_adsorption_eV": 0.17, "vibrations": {"about": "Harmonic and unscaled. The slab is fixed. Modes against the surface are rough, and those under 100 cm⁻¹ aren't listed.", "free_per_cm": [801, 798, 798, 707, 214, 213, 213, 188, 188], "adsorbed_per_cm": [782, 782, 781, 695, 222, 222, 205, 187, 187], "change_of_zero_point_energy_on_adsorption_eV": 0.01}, "structure": {"about": "In Å, from the slab's nearest atom, with z along the outward normal.", "cell_ang": [[12.693, 0.0, 0.0], [-6.346, 10.992, 0.0], [0.0, 0.0, 20.0]], "adsorbate": ["Ti 0.00 0.00 3.21", "F 0.00 -0.01 4.95", "F -1.47 0.83 2.74", "F 0.01 -1.69 2.73", "F 1.46 0.85 2.73"], "nearest_atoms_of_the_slab": ["S 0.00 0.00 0.00", "S 1.59 -2.75 0.01", "S -3.18 0.00 0.01", "S 1.59 2.75 0.01", "S -1.59 -2.75 0.01", "S 3.18 0.00 0.01", "S -1.59 2.75 0.01", "Mo 0.00 -1.84 -1.55", "Mo 1.59 0.92 -1.55", "Mo -1.59 0.92 -1.55"]}}, "orbital_levels_from_the_vacuum_eV": {"about": "A thin slab's edges differ from a thick crystal's, and may be those of either face. An empty level within 1.2 eV of the vacuum is left out.", "r²SCAN+rVV10": {"clean_slab_over_the_whole_zone": {"highest_filled": -6.16, "lowest_empty": -4.4}, "free_adsorbate": {"highest_filled": -10.9, "lowest_empty": -3.96}, "clean_slab_on_the_mesh": {"highest_filled": -6.19, "lowest_empty": -4.34}, "with_the_adsorbate_on_the_mesh": {"highest_filled": -6.35, "lowest_empty": -4.51, "shares_of_those_on_the_adsorbate": [0.01, 0.0]}}, "HSE06": {"clean_slab_over_the_whole_zone": {"highest_filled": -6.38, "lowest_empty": -4.23}, "free_adsorbate": {"highest_filled": -12.09, "lowest_empty": -3.48}, "clean_slab_on_the_mesh": {"highest_filled": -6.44, "lowest_empty": -4.16}, "with_the_adsorbate_on_the_mesh": {"highest_filled": -6.63, "lowest_empty": -4.35, "shares_of_those_on_the_adsorbate": [0.0, 0.0]}}}, "runs_below": "They are those on the slab with its adsorbate, and any that ran out of memory. The references' had like inputs, and are left out with their warnings. The first steps were stopped after six on purpose, which the DFT code can call a failure.", "run_times": ["relaxations with a learned potential, and not DFT (53 atoms): 9 s on one shared H100.", "search for poses with the learned potential PET-MAD-S 1.6.0 and D3 (53 atoms): 274 s on 16 vCPUs (Intel Xeon).", "r²SCAN+rVV10 first steps from several poses in the DFT code, 3 runs (53 atoms): 176 to 438 s each on 8 vCPUs (AMD EPYC).", "r²SCAN+rVV10 forces at displaced structures, for vibrations, in the DFT code (53 atoms): 844 s on 8 vCPUs (AMD EPYC).", "r²SCAN+rVV10 single point, 2 runs (53 atoms): 608 to 742 s each on 8 vCPUs (Intel Xeon).", "rev-vdW-DF2 and RPBE single points (53 atoms): 68 s on 8 vCPUs (Intel Xeon).", "HSE06 single point (53 atoms): 631 s on 8 vCPUs (AMD EPYC).", "run in the DFT code that needed more memory: 1,616 s on 8 vCPUs (AMD EPYC).", "ωB97M-V single point (53 atoms): 1,707 s on 16 vCPUs (Intel Xeon)."]}